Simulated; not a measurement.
{"material": "amorphous Ge₃₈As₁₅Se₂₄Te₂₃", "family": "selector and phase-change alloys", "design": {"base": "Ge", "second": "As", "second_percent": 15, "third": "Se", "third_percent": 24, "fourth": "Te", "fourth_percent": 23}, "nominal_atomic_percent": {"As": 15.0, "Ge": 38.0, "Se": 24.0, "Te": 23.0}, "method": "One cell of this glass, which learned potentials quenched from the melt and DFT then relaxed. One cell's values scatter about the glass's. The melts were cooled under a load, which was chosen to bring six trial glasses near their measured densities. So fast a quench leaves more disorder than a real glass has, and the composition may really crystallise or unmix. VASP then calculated the cells in r²SCAN+rVV10 at one k-point, without spin. A cell counts as relaxed if no force is over 0.15 eV/Å. A learned potential proposes how the ions follow a strain or a field, and directions in which it slides are pinned. That can leave one cell's modulus a fifth too high. The moduli are Voigt's averages, an upper bound. Neighbours are counted within 0.4 Å of the sum of their covalent radii but not across four-membered rings, and their means are over the atoms. The mean bond length averages each kind of bond's median. The formation energy is from the elements' crystals and molecules, whose runs had their own cutoff and k-meshes, with no correction. The electrons' responses are plain r²SCAN's. The spectrum is of independent electrons on a finer mesh, with the empty bands raised by HSE06's shift. Tauc's line is fitted where α is 100,000 to 400,000 per cm. The index is at 1550 nm, from that spectrum alone. The index leaves out the defects' absorption, below the Tauc gap or under 0.25 eV in r²SCAN. A nearly gapless cell's index can be a fifth from the others'.", "check_against_measurements": {"summary": "Against measurements on chalcogenide films and glasses, this method's mean error, and its root-mean-square error in a change, were: density 3% low and 4% (32 cases, and 1 with no value); Young's modulus 14% low and 20% (32 cases); index 7% high and 11% (18 cases); dielectric constant κ 4% high and 24% (8 cases, and 2 with no value); Tauc gap 22% low and 29% (27 cases). Over amorphous materials of all sorts, they were 1% high and 2% for 50 bond lengths, and 1% high and 13% for 53 coordination numbers. Between like materials the Tauc gap did no better than predicting no change. There were too few cases to judge dielectric constant κ. No formation energy or thermal conductivity was compared.", "properties": {"density": {"bar": "met", "least_change_taken_as_resolved": "10%"}, "Young's modulus": {"bar": "missed, with an error in a change of 20%, against a bar of 13% and 44% for predicting no change", "least_change_taken_as_resolved": "22%"}, "refractive index": {"bar": "missed, with an error in a change of 11%, against a bar of 3.5% and 22% for predicting no change", "least_change_taken_as_resolved": "13%"}, "mean bond length": {"bar": "missed, with an error in a change of 2.7% among films, against a bar of 2% and 22% for predicting no change", "least_change_taken_as_resolved": "4%"}, "mean coordination number": {"bar": "missed, with an error in a change of 13% (15% among films), against a bar of 10% and 69% for predicting no change", "least_change_taken_as_resolved": "17%"}}, "failed": {"Tauc gap, between like materials": "an error in a change of 29%, against a bar of 9% and 24% for predicting no change"}}, "atoms_in_the_cell": {"As": 16, "Ge": 39, "Se": 24, "Te": 23}, "density_g_per_cm3": 4.928, "youngs_modulus_gpa": 26.485, "mean_coordination": 2.961, "mean_bond_length_angstrom": 2.53, "formation_energy_ev_per_atom": -0.006, "bulk_modulus_gpa": 19.831, "shear_modulus_gpa": 10.367, "failures": [], "structure_from_the_learned_potential": {"cubic_cell_side_angstrom": 14.376, "positions_angstrom": {"As": [[0.031, 2.071, 5.291], [3.903, 1.304, 6.237], [6.853, 6.999, 3.4], [1.589, 1.984, 12.683], [5.226, 9.963, 9.124], [2.465, 2.885, 7.585], [13.251, 1.948, 9.087], [0.645, 1.224, 7.533], [3.413, 13.624, 7.565], [14.021, 1.95, 1.75], [5.116, 14.22, 9.287], [8.798, 5.659, 4.058], [5.249, 4.142, 9.669], [13.841, 1.385, 13.742], [11.013, 2.921, 11.456], [3.368, 2.568, 9.862]], "Ge": [[12.324, 3.308, 13.551], [5.341, 7.671, 10.008], [2.059, 0.809, 4.605], [7.47, 2.562, 13.87], [2.8, 6.463, 3.902], [13.001, 10.458, 6.924], [11.5, 4.939, 10.14], [1.001, 5.806, 0.668], [11.381, 12.024, 13.976], [5.079, 0.109, 0.589], [2.286, 9.57, 2.131], [1.947, 1.153, 2.147], [8.066, 9.01, 3.957], [9.478, 1.199, 0.201], [1.98, 4.121, 11.36], [6.917, 12.615, 8.834], [6.772, 11.736, 6.53], [0.11, 4.753, 5.685], [4.373, 7.488, 12.318], [5.945, 5.535, 6.347], [8.147, 12.161, 1.27], [6.844, 4.314, 1.165], [11.365, 3.241, 7.084], [9.456, 0.027, 6.613], [13.21, 14.344, 4.741], [0.709, 7.204, 6.861], [4.841, 3.433, 2.369], [7.391, 6.736, 1.02], [11.692, 13.465, 6.399], [10.761, 6.121, 2.495], [10.662, 12.087, 9.968], [2.961, 9.523, 12.713], [12.507, 0.075, 2.377], [12.45, 9.018, 10.062], [11.237, 7.3, 6.031], [8.371, 6.545, 11.89], [0.55, 9.15, 12.744], [0.404, 8.684, 9.022], [3.423, 10.753, 10.61]], "Se": [[9.572, 10.581, 0.185], [9.958, 4.808, 8.37], [11.573, 11.466, 5.175], [2.738, 3.251, 1.293], [3.631, 10.591, 0.292], [3.714, 7.486, 2.013], [9.636, 6.783, 0.398], [1.46, 10.862, 9.239], [2.809, 13.732, 0.788], [2.743, 8.015, 5.709], [0.589, 5.778, 3.378], [13.147, 5.471, 14.017], [5.334, 1.709, 13.18], [6.611, 12.9, 13.98], [7.133, 10.811, 10.347], [13.441, 8.413, 5.463], [8.073, 3.59, 3.11], [12.043, 4.918, 5.259], [8.92, 13.964, 8.986], [9.449, 2.231, 5.822], [7.565, 7.012, 9.603], [7.925, 13.313, 5.167], [10.778, 3.048, 0.974], [4.15, 4.488, 4.588]], "Te": [[4.299, 11.905, 5.786], [12.768, 13.173, 8.729], [0.666, 0.59, 10.702], [10.66, 9.775, 8.363], [6.573, 8.373, 13.509], [0.022, 8.477, 0.826], [10.654, 8.636, 3.572], [3.963, 6.11, 8.362], [8.382, 3.463, 11.553], [9.687, 14.124, 2.378], [11.239, 7.151, 11.52], [13.294, 12.179, 1.372], [0.951, 12.784, 4.67], [6.486, 3.192, 7.56], [3.968, 13.165, 11.373], [12.894, 10.966, 11.966], [7.528, 9.24, 6.482], [4.128, 5.014, 12.982], [5.749, 1.018, 2.935], [10.556, 14.157, 12.641], [13.933, 4.513, 9.252], [0.893, 7.115, 11.114], [6.592, 10.767, 2.77]]}}, "structure_relaxed_by_dft": {"cubic_cell_side_angstrom": 14.4, "positions_angstrom": {"As": [[0.108, 2.176, 5.383], [3.991, 1.376, 6.259], [6.867, 6.924, 3.515], [1.654, 1.985, 12.673], [5.186, 10.026, 9.212], [2.555, 2.931, 7.651], [13.347, 1.988, 9.159], [0.7, 1.296, 7.579], [3.422, 13.736, 7.6], [14.105, 2.181, 1.68], [5.149, 14.291, 9.331], [8.795, 5.58, 4.142], [5.351, 4.111, 9.702], [13.879, 1.511, 13.729], [11.029, 2.95, 11.399], [3.481, 2.485, 9.891]], "Ge": [[12.286, 3.375, 13.526], [5.27, 7.726, 10.096], [2.158, 0.995, 4.557], [7.549, 2.462, 13.927], [2.812, 6.333, 3.79], [13.008, 10.428, 6.949], [11.443, 5.0, 10.109], [0.832, 5.827, 0.484], [11.381, 12.069, 14.095], [5.056, 0.095, 0.555], [2.323, 9.466, 2.243], [1.969, 1.32, 2.098], [8.042, 8.997, 4.004], [9.517, 1.065, 0.224], [2.101, 4.131, 11.34], [6.94, 12.606, 8.894], [6.75, 11.745, 6.587], [0.048, 4.786, 5.527], [4.247, 7.476, 12.367], [5.785, 5.617, 6.362], [8.047, 12.148, 1.268], [6.953, 4.238, 1.186], [11.423, 3.235, 7.137], [9.545, 14.344, 6.564], [13.284, 0.137, 4.604], [0.785, 7.039, 6.944], [4.903, 3.391, 2.282], [7.376, 6.691, 1.114], [11.816, 13.506, 6.25], [10.74, 6.128, 2.566], [10.777, 12.238, 9.894], [2.939, 9.602, 12.863], [12.497, 0.381, 2.275], [12.418, 9.046, 10.171], [11.27, 7.243, 6.099], [8.251, 6.466, 11.969], [0.505, 9.219, 12.889], [0.369, 8.755, 9.054], [3.395, 10.803, 10.719]], "Se": [[9.574, 10.579, 0.171], [9.923, 4.853, 8.311], [11.741, 11.46, 5.086], [2.851, 3.299, 1.131], [3.558, 10.667, 0.444], [3.708, 7.389, 1.907], [9.626, 6.905, 0.502], [1.467, 10.909, 9.304], [2.759, 13.844, 0.81], [2.8, 7.839, 5.624], [0.596, 5.647, 3.23], [12.906, 5.593, 14.152], [5.397, 1.713, 13.166], [6.453, 12.821, 13.969], [7.118, 10.812, 10.454], [13.503, 8.307, 5.572], [8.082, 3.489, 3.193], [12.009, 4.854, 5.197], [9.01, 13.954, 8.966], [9.573, 2.175, 5.82], [7.494, 7.024, 9.711], [7.882, 13.318, 5.202], [10.708, 3.05, 0.889], [4.154, 4.384, 4.469]], "Te": [[4.258, 11.911, 5.903], [12.889, 13.256, 8.603], [0.737, 0.535, 10.721], [10.649, 9.868, 8.413], [6.556, 8.255, 13.516], [14.375, 8.473, 0.933], [10.654, 8.608, 3.664], [3.93, 6.047, 8.516], [8.428, 3.365, 11.576], [9.788, 13.928, 2.324], [11.082, 7.167, 11.557], [13.43, 12.487, 1.247], [1.026, 12.99, 4.601], [6.529, 3.309, 7.472], [3.962, 13.22, 11.401], [12.998, 11.032, 12.027], [7.528, 9.257, 6.539], [4.295, 4.93, 12.865], [5.799, 0.971, 2.888], [10.476, 14.082, 12.596], [13.936, 4.583, 9.412], [0.866, 7.233, 11.205], [6.495, 10.582, 2.678]]}}, "run_times": ["melt and quench on a learned NEP in LAMMPS, and an anneal on PET-MAD-S 1.6, 6 runs (95 to 102 atoms): 951 to 1,227 s each on 4 vCPUs (AMD EPYC).", "r²SCAN+rVV10 relaxation in VASP, 6 runs (95 to 102 atoms): 490 to 1,128 s each on 16 vCPUs (AMD EPYC, Intel Xeon).", "r²SCAN response to a field in VASP, with no result: 123 s on 16 vCPUs (AMD EPYC).", "r²SCAN+rVV10 elastic constants in VASP, 6 runs (95 to 102 atoms): 534 to 1,302 s each on 16 vCPUs (AMD EPYC, Intel Xeon).", "HSE06 levels in VASP, 4 runs (95 to 102 atoms): 122 to 263 s each on 16 vCPUs (AMD EPYC, Intel Xeon).", "r²SCAN optical spectrum in VASP, 4 runs (95 to 102 atoms): 539 to 700 s each on 16 vCPUs (AMD EPYC).", "r²SCAN response to a field in VASP, 3 runs (98 to 102 atoms): 1,342 to 2,878 s each on 16 vCPUs (AMD EPYC, Intel Xeon).", "r²SCAN+rVV10 force constants in VASP, 3 runs (98 to 102 atoms): 547 to 725 s each on 16 vCPUs (AMD EPYC)."]}